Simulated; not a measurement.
{"formula": "C15H13Br2ClN2O3", "space_group": "P-1", "property": "spin–orbit splittings at the band edges", "method": {"name": "r²SCAN with spin–orbit coupling", "program": "dft", "known_error": "In our tests on 11 semiconductors with no atom heavier than tellurium, r²SCAN's split-off energies were typically 5% under the measured ones (in Carrier and Wei, arXiv:cond-mat/0403409), while its gaps are usually too narrow, and its spin splittings have had only one test against measurement (Sakano et al., arXiv:1205.3005)."}, "notes": ["The bands, and so the gap, were made self-consistent with spin–orbit coupling, with no atom moved.", "The crystal has an inversion, which with time reversal keeps every level twofold, so no band's spins are split.", "Coordinates of k are in the reciprocal axes of the conventional cell.", "The remaining notes are on the crystal's structure and ground state.", "In a crystal of molecules, the gap in r²SCAN+rVV10 was typically 35 to 45% narrower than by G₀W₀ in our tests."], "structure": {"cell": {"a": 8.834, "b": 8.936, "c": 11.16, "alpha": 97.29, "beta": 111.64, "gamma": 99.88}, "sites": [["C", "2i", 0.0374, 0.0704, 0.2108], ["C", "2i", 0.0569, 0.5744, 0.227], ["C", "2i", 0.0528, 0.1615, 0.1224], ["C", "2i", 0.0833, 0.3902, 0.4155], ["C", "2i", 0.0777, 0.6071, 0.6767], ["C", "2i", 0.1002, 0.297, 0.5144], ["C", "2i", 0.0855, 0.51, 0.7665], ["C", "2i", 0.1828, 0.0525, 0.3086], ["C", "2i", 0.1801, 0.9632, 0.4112], ["C", "2i", 0.213, 0.5671, 0.3165], ["C", "2i", 0.2082, 0.2334, 0.1277], ["C", "2i", 0.2275, 0.4792, 0.4116], ["C", "2i", 0.3403, 0.1245, 0.3157], ["C", "2i", 0.3522, 0.2136, 0.2249], ["C", "2i", 0.4065, 0.0695, 0.8584], ["H", "2i", 0.0468, 0.645, 0.1538], ["H", "2i", 0.0859, 0.1196, 0.6714], ["H", "2i", 0.0864, 0.9811, 0.796], ["H", "2i", 0.2247, 0.304, 0.589], ["H", "2i", 0.1846, 0.7505, 0.6056], ["H", "2i", 0.2162, 0.3054, 0.058], ["H", "2i", 0.314, 0.036, 0.6633], ["H", "2i", 0.3491, 0.4756, 0.4828], ["H", "2i", 0.3977, 0.1489, 0.9369], ["H", "2i", 0.3664, 0.9496, 0.8666], ["H", "2i", 0.4511, 0.1091, 0.3929], ["H", "2i", 0.4743, 0.2698, 0.2304], ["H", "2i", 0.4632, 0.9087, 0.1307], ["O", "2i", 0.219, 0.6916, 0.679], ["O", "2i", 0.3012, 0.0989, 0.7359], ["O", "2i", 0.3092, 0.9661, 0.5064], ["N", "2i", 0.0288, 0.8759, 0.3971], ["N", "2i", 0.0341, 0.7905, 0.489], ["Br", "2i", 0.2993, 0.494, 0.8816], ["Br", "2i", 0.4078, 0.6775, 0.303], ["Cl", "2i", 0.128, 0.8126, 0.997]], "relaxed_in": "r²SCAN+rVV10", "starting_structure": "a measured one from the Crystallography Open Database"}, "values": {"r²SCAN_gap_without_the_coupling_eV": 2.29, "r²SCAN_gap_with_the_coupling_eV": 2.29, "valence_top_at": "zone-boundary point k = (0.5, 0, 0)", "conduction_bottom_at": "zone-boundary point k = (0, 0.5, −0.5)", "valence_spin_splitting_meV": 0, "valence_spin_splitting_coefficient_α_eV_Å": 0, "conduction_spin_splitting_meV": 0, "conduction_spin_splitting_coefficient_α_eV_Å": 0}, "ground_state": {"method": "r²SCAN+rVV10", "program": "dft", "energy_above_hull_meV_per_atom": 316, "magnetic_order": "none"}, "notes_on_the_results": {"notes": ["Without the coupling, neither edge is a threefold level that lies clear of the other bands, so no split-off energy is given.", "The remaining notes are on the crystal's structure and ground state.", "Its volume ends 7% smaller than in the measured structure from which it began. The calculation leaves out thermal and zero-point expansion."]}, "run_times": {"this_property": ["r²SCAN single point, 2 runs (72 atoms): 7 s (12 k-points) and 39 s (72 k-points) on 16 vCPUs.", "r²SCAN single point with band energies, 3 runs (72 atoms, 12 k-points): from 10 s (bands at 15 k-points) to 26 s (bands at 69 k-points) on 16 vCPUs (AMD EPYC), summing to 60 s.", "r²SCAN+SOC single point with band energies (72 atoms, 12 k-points, with a search for the band edges over many further k-points): 29 s on 16 vCPUs (AMD EPYC).", "Together these used 36 vCPU-minutes."]}}